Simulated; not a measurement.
{"film": "amorphous In–Ga–Zn oxide (In:Ga:Zn = 4:1:1)", "defect": "one H in an oxygen vacancy", "method": "Plane-wave PAW DFT in VASP 6.6.1, with the potentials In_d, Ga_d_GW, Zn, O and H, at 450 eV, in a periodic amorphous cell of about 72 metal atoms, made self-consistent at the one k-point (¼, ¼, ¼). Each run begins with a rough one in PBEsol, which in a charged cell gives a BRMIX warning, as it starts from neutral atoms. Every run is a single point at a structure that r²SCAN relaxed in our DFT code, in a cell that a learned potential had quenched. A defect's structure is a minimum from a search about one site. It needn't be the lowest there, nor its charge the stable one. The cell has one defect for about 100 O, and a uniform background cancels any charge. Its O are matched to the perfect film's by the least movement, which also names any vacant site, and a distance from the defect is from the nearest of that site and its H. r²SCAN and LAK are meta-GGAs, and HSE06 is a screened hybrid. A quadrupole coupling, as NMR sees it, is C_Q = eQV_zz/h, where V_zz is the largest principal value in size of the electric field gradient at the nucleus, with the atoms at rest and no spin. η is that tensor's asymmetry, from 0 to 1, and near 1 the sign of C_Q means little. Q is 2.85783 for ²H, −25.58 for ¹⁷O, 772 for ¹¹⁵In, 107 for ⁷¹Ga and 122 for ⁶⁷Zn, in mb (Pyykkö, Mol. Phys. 116, 1328, 2018), the last good to 8%. The cores are frozen, so their polarisation is left out. The atoms described are any H, any hydroxyl's O, the nearest metal to any H on metal and, where electrons are trapped, the nearby metal or pair of metals whose spheres gain most s electrons in r²SCAN. Beside an H, those must also match the metals that hold the electrons in our DFT code. If that leaves no O or no metal, the most changed one is added, which is that within 4 Å whose 1s level the defect moves most, up or down. In, Ga and Zn count as bonded to O within 2.65, 2.35 and 2.5 Å, and to H within 2.45, 2.2 and 2.25, and H to O within 1.3.", "film's_making": "The film is modelled by 7 cubic, periodic and stoichiometric cells of 174 atoms, with no surface and no hydrogen of their own. A learned potential cooled each from a melt, at 10 K/ps from 1,900 to 700 K, at no pressure. 1 more of this film's cells was dropped for beginning to crystallise. r²SCAN relaxed the cells to zero pressure, though a cube keeps a shear stress of about 1 GPa, and aged them: it put a vacancy (neutral, and +2) or a proton at each O, or a hydride beside each metal atom, relaxed, undid that and relaxed again, and kept any form that was over 0.04 eV lower with no O–O or metal–metal bond. A wider search can still find lower ones. A sputtered or ALD film isn't made so, and its structure may differ.", "known_errors": "Against PySCF's r²SCAN with all electrons in 11 small molecules, the gradients at In, Ga and Zn were on average 10 to 12% too small with the usual potentials, and 2 to 4% with semicore ones, which free the next s and p shells. With either they were about 4% too small at O, and 3% too large at H. In four cells of amorphous InGaZnO₄, semicore potentials raised In's by 10%, Ga's by 9% and Zn's by 4%. No value here is corrected for that. In five defects' cells with the usual potentials, a cutoff of 600 eV or four k-points moved an element's in r²SCAN by under 1% on average. No larger cell was tried, and no second code has repeated a film.", "lab_check": "Against seven measured couplings of Zn, Ga and O in crystalline oxides and hydroxides, r²SCAN's median miss was 20%, which misses our bar of 15%, LAK's 20% and HSE06's 18%. r²SCAN's were 20 to 26% too small at three Ga, 43% at the one Zn, and up to 17% too large at three O. With semicore potentials, which we tried afterwards, its median miss was 18%. We found none at In or H, or in a film.", "series": "Quadrupole couplings: single H atoms in oxygen vacancies in amorphous In–Ga–Zn oxide (In:Ga:Zn = 4:1:1)", "cell": {"name": "cell 7, site 106", "atoms_with_no_defect": "In48 Ga12 Zn12 O102", "side_Å": 13.24, "film's_density_g/cm³": 6.37}, "charge": "+1", "hydrogen_is": "H on metal", "metals_about_the_vacant_site_in_the_perfect_film": "In3", "atoms_within_4_Å_of_the_defect_or_described_below,_by_their_numbers_in_this_cell,_xyz_in_Å": "the vacant site: -0.09 -0.31 -0.27; H 173: 0.00 0.00 0.00; In 19: 1.05 1.08 1.06; In 16: -1.82 0.43 0.70; O 113: -1.66 -1.62 1.31; O 98: 0.61 -0.46 -2.95; O 115: -0.82 2.07 1.75; O 156: 1.45 2.40 -0.50; In 18: -0.32 -2.23 -2.42; O 122: 0.51 -0.62 2.97; O 72: -3.17 -0.48 -0.64; O 133: -2.16 2.22 -0.55; O 93: 2.97 0.06 1.13; O 135: -1.42 -3.60 -1.22; In 27: -2.99 -2.56 0.08; In 43: -0.39 -2.51 2.70; O 79: 0.90 -3.58 1.37; O 100: 1.65 1.86 2.93; Ga 51: 0.34 3.63 -1.28; O 96: -1.98 -1.31 -3.55; O 136: 1.32 -3.60 -1.85; Ga 57: -1.93 3.39 0.87", "nuclei": [{"nucleus": "²H of atom 173", "is": "an H on metal", "neighbours_(and_how_many_O_each_metal_has)": "In at 1.84 Å (5 O), In at 2.00 Å (5 O); nearest O at 2.66 and 2.83 Å", "C_Q_MHz": {"r²SCAN": 0.038, "LAK": 0.04, "HSE06": 0.039}, "η": {"r²SCAN": 0.9, "LAK": 0.88, "HSE06": 0.9}}, {"nucleus": "¹⁷O of atom 135", "is": "the most changed O within 4 Å", "neighbours_(and_how_many_O_each_metal_has)": "In at 2.13 Å (5 O), In at 2.16 Å (5 O), In at 2.29 Å (6 O), In at 2.49 Å (6 O)", "from_the_defect_Å": 3.67, "in_the_perfect_film": "In at 2.16 Å (6 O), In at 2.16 Å (6 O), In at 2.23 Å (6 O), In at 2.24 Å (6 O)", "moved_from_there_Å": 0.55, "in_the_perfect_film_in_r²SCAN": {"C_Q_MHz": 1.6, "η": 0.91}, "C_Q_MHz": {"r²SCAN": -1.93, "LAK": -1.86, "HSE06": -1.98}, "η": {"r²SCAN": 0.29, "LAK": 0.19, "HSE06": 0.37}}, {"nucleus": "¹¹⁵In of atom 19", "is": "the nearest metal to an H on metal", "neighbours": "O at 2.08, 2.12, 2.18, 2.23 and 2.62 Å; H at 1.84 Å; nearest metal In at 2.96 Å", "from_the_defect_Å": 1.84, "in_the_perfect_film": "O at 2.08, 2.09, 2.13, 2.16 and 2.22 Å; nearest metal In at 3.01 Å", "moved_from_there_Å": 0.18, "in_the_perfect_film_in_r²SCAN": {"C_Q_MHz": -163, "η": 0.74}, "C_Q_MHz": {"r²SCAN": -228, "LAK": -227, "HSE06": -238}, "η": {"r²SCAN": 0.19, "LAK": 0.19, "HSE06": 0.19}}], "other_atoms_within_4_Å": {"columns": "the atom (and its neighbours), its distance from the defect in Å, C_Q in MHz in the perfect film in r²SCAN, the same here in r²SCAN, LAK and HSE06, and η here in r²SCAN", "rows": ["In 16 (5 O and 1 H, was 6 O) 2.00 139 -138 -135 -146 0.99", "O 113 (In3, was In3Zn) 2.58 2.58 4.88 4.45 5.20 0.26", "O 98 (In3) 2.78 5.35 4.65 4.34 4.87 0.72", "O 115 (In2GaZn) 2.83 2.84 2.69 2.54 2.82 0.48", "O 156 (In2Ga) 2.85 5.60 5.44 4.94 5.75 0.20", "In 18 (5 O, was 6 O) 2.89 136 -277 -274 -296 0.80", "O 122 (In4, was In3) 3.08 -2.46 -2.36 -2.15 -2.58 0.66", "O 72 (In4) 3.11 1.65 2.40 2.24 2.48 0.64", "O 133 (In2Ga) 3.15 3.73 4.03 3.64 4.29 0.86", "O 93 (In3Ga) 3.18 3.22 -3.09 -2.85 -3.24 0.77", "In 27 (6 O) 3.69 138 307 306 325 0.86", "In 43 (6 O) 3.70 170 -92 -90 -97 0.71", "O 79 (In3) 3.79 5.63 5.44 4.99 5.75 0.31", "O 100 (In3Zn) 3.84 -1.59 -1.33 -1.22 -1.48 0.11", "Ga 51 (4 O) 3.86 12.3 21.9 21.9 22.5 0.56", "O 96 (In4, was In3) 3.92 5.68 -1.72 -1.54 -1.89 0.83", "O 136 (In4) 3.92 2.50 4.46 4.13 4.71 0.57", "Ga 57 (5 O) 3.99 -15.1 18.1 18.2 18.6 0.85"]}, "run_times": ["r²SCAN ground state, with core levels and field gradients, in VASP, 2 runs (174 atoms): 529 to 820 s each on 16 vCPUs (AMD EPYC, Intel Xeon).", "LAK ground state, with core levels and field gradients, in VASP (174 atoms): 1,341 s on 16 vCPUs (AMD EPYC).", "HSE06 ground state, with core levels and field gradients, in VASP (174 atoms): 4,628 s on 16 vCPUs (AMD EPYC)."]}